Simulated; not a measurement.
{"formula": "HfZr6Bi2", "space_group": "P-62m", "property": "plasma frequency and Fermi velocity", "method": {"name": "r²SCAN", "program": "The DFT code and BoltzTraP2 26.3.1", "known_error": "In our tests on 28 metals, its plasma frequencies missed the measured ones by 13% in the median and were mostly too high, most of all in the magnets Fe and FeSn, at 1.7 and 2.6 times the measured."}, "notes": ["BoltzTraP2 interpolated the bands from 561 irreducible k-points. The sums over the Fermi surface are at 300 K, without spin–orbit coupling. The plasma frequency is Drude's, unscreened. All electrons are taken to have one mean free path λ, which isn't calculated. Correlations that make electrons heavier are left out."], "values": {"plasma_frequency_eV": 1.42, "rms_fermi_velocity_1e5_m_per_s": 1.94, "resistivity_times_mean_free_path_1e-16_ohm_m2": 53.7, "lowest_plasma_frequency_eV": 1.32, "highest_plasma_frequency_eV": 1.59, "resistivity_times_mean_free_path_along_best_axis_1e-16_ohm_m2": 43.4, "resistivity_times_mean_free_path_along_worst_axis_1e-16_ohm_m2": 60.9}, "structure": {"cell": {"a": 7.876, "c": 3.99}, "sites": [["Hf", "1a", 0, 0, 0], ["Zr", "3f", 0.4009, 0, 0], ["Zr", "3g", 0.7533, 0, 0.5], ["Bi", "2d", "1/3", "2/3", 0.5]], "relaxed_in": "r²SCAN", "starting_structure": "a calculated one from the Alexandria database"}, "ground_state": {"method": "r²SCAN", "program": "dft", "energy_above_hull_meV_per_atom": 60, "magnetic_order": "none"}, "notes_on_the_results": {"notes": ["The plasma frequency is 1.32 eV in the ab plane and 1.59 along c, with a root mean square of 1.42. On their own k-mesh, these sums have 0.49 states per eV and atom at the Fermi level.", "The resistivity times λ is 60.9 × 10⁻¹⁶ Ω m² in the ab plane and 43.4 along c, with a harmonic mean of 53.7."]}, "run_times": {"this_property": ["r²SCAN single point with band energies (9 atoms, 250 k-points, bands at 49 k-points): 20 s on 4 vCPUs (AMD EPYC).", "r²SCAN single point with band energies, 6 runs (9 atoms, 250 k-points): from 11 s (bands at 108 k-points) to 34 s (bands at 320 k-points) on 16 vCPUs (AMD EPYC), summing to 2.1 min.", "BoltzTraP2, band interpolation and Boltzmann transport, 4 runs (9 atoms, 6 bands): from 3 s (108 irreducible k-points) to 5 s (561 irreducible k-points) on 4 vCPUs (AMD EPYC), summing to 16 s.", "Together these used 37 vCPU-minutes."]}}